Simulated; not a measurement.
{"what": "the O 1s and Si 2p XPS lines at a defect", "defect": "interstitial H", "place": "6.3 Å into the amorphous SiO₂ from interface 1, monoclinic HfO₂(001) under amorphous SiO₂", "stack": "monoclinic HfO₂(001) on amorphous SiO₂", "series": ["XPS lines: interstitial H in a stack of monoclinic HfO₂(001) on amorphous SiO₂, by its depth at interface 1, monoclinic HfO₂(001) under amorphous SiO₂"], "model": "The clean cell has 267 atoms and is 11.5 × 11.6 Å in the plane. It repeats 13 Å of monoclinic HfO₂ and 14 Å of amorphous SiO₂, with no vacuum. The periodic stack has 13 Å of monoclinic HfO₂(001), at its own lattice, and 14 Å of amorphous SiO₂, with two abrupt interfaces and no hydrogen. The glass was melted and quenched between the crystal's faces, with springs to keep the crystal whole, on the learned potential NEP89, and then annealed on the learned potential PET-MAD, while a restraint kept the layers from polarising along the normal. This one was chosen from 8 that r²SCAN relaxed, by their energies, gaps, built-in fields and odd coordinations. r²SCAN aged it by keeping whichever of 377 local disturbances lowered it, and relaxed its atoms and its period. It is one model of many possible local structures.", "method": "XPS binding energies by ΔSCF in VASP 6.6.1, with plane waves to 420 eV and PAW potentials, in the screened hybrid HSE06, the meta-GGA r²SCAN and the GGA PBEsol, each self-consistent. A binding energy is the total energy with one core electron taken from one atom, less the ground state's, with the atoms held. The valence electrons relax about the hole. The hole is spherical and has no spin, and the other core electrons are frozen, so there are no multiplets, spin–orbit splittings, satellites or widths. The structures were relaxed beforehand in our DFT code's HSE06. The runs have the one k-point (¼, ¼, ¼). The electron leaves the cell, and the hole's periodic images are removed by this study's own solution of Komsa and Pasquarello's model, with the layers' calculated optical permittivities. That leaves a lone hole at its nearest interface, with the thick layer on each side going on for ever, and with any layer of under 8.5 Å between them as it is. No layer has free carriers. The defect has the lowest form that a search found near its site, from starts that were built by rule or proposed by learned potentials. It's named as it was built, and its bonds show what it became. Only a few of the added and near atoms have a hole. Most near ones were picked for a bond to an added atom or for the largest change of their potential in our DFT code, so they aren't typical. Each charge has the spin that a search for lower electronic states found in our DFT code, and keeps it with the hole. Of the charges that stayed at the defect, those given are up to three that HSE06 has lowest as the Fermi level crosses the gap of monoclinic HfO₂, with the one at its top, and the neutral one of a bare O vacancy. None under −4 was tried, and those over +4 only for some impurities and added protons. The defect's own images are removed by that model too, with static permittivities, and its cell is lined up with the clean stack at the far atoms. The PAW files are H, Hf_sv_GW, O and Si_GW. VASP's warning from BRMIX comes once, as a charged cell's run starts from neutral atoms' densities, and is harmless there. Where mixing didn't settle, a run went on by direct minimisation, and any error from FEXCP is that first try's.", "known_errors": "Against measurements, this study's HSE06 values (r²SCAN's at metals) were off on average by 0.32 eV (28.4%) in 55 shifts of atoms at interfaces or defects (with the right sign in 50 of the 51 of 0.3 eV or more), 0.33 eV (12.1%) in 16 shifts between layers (with the right sign in 16 of the 16 of 0.3 eV or more) and 0.42 eV (42% of a typical shift of 1 eV) in 38 lines counted from another element's or from a metal's Fermi level. Our marks are 25% with nine right signs in ten for each of the first two groups, and 0.5 eV for the third. By those, the first misses. Without GeO₂'s values, whose miss led us to change Ge's PAW file, the first group was 0.29 eV (26.6%) off, and the first misses. 49 more measured values have no calculated one. A measured peak's assignment to a bonding is itself often inferred, and some were measured on another shell, as Ga's and Ge's 3d. Of the shifts in the first two groups, O's 12 were 0.50 eV (32.1%) off; Si's 36 were 0.20 eV (10.8%) off. As a test of the frozen core, HSE06's shifts between gas molecules were set against all-electron ΔSCF in PySCF: O 1s was, on average over 15 shifts, 0.02 eV (1%) off; Si 2p was, on average over 5 shifts, 0.26 eV (12%) too large. In r²SCAN, a cell of twice the area moved six shifts in three clean stacks by up to 0.04 eV (4% of a shift of 1 eV), and a 4 × 4 mesh of k-points by up to 0.01. A shift between two layers includes this model's interface dipole. Its error can only be judged from the band offsets, which have the functional's own error too. In our DFT code's HSE06 its barrier for holes from monoclinic HfO₂ into amorphous SiO₂, as a mean over its interfaces, is 0.44 eV (43%) under the median of 2 laboratories' measurements. Over this study's defects the size checks average 0.02, 0.03 and 0.07 eV at charges 0, ±1 and ±2 (about 9, 3 and 6% of the initial-state changes), though far-reaching forms have none. At ±3 and ±4, where few have one, the correction for the defect's images averages 0.4 eV (25%). No higher charge has one, so those are the least sure. ", "conventions": "A shift is positive where the binding energy is higher, and counts from a layer's mean line in the clean stack: O 1s from that of the monoclinic HfO₂ and Si 2p from that of the amorphous SiO₂. A mean line is that of the layer's regular inner atoms, with their mean initial state and the mean screening of up to three of them. A shift's initial-state part is that of the core's Kohn–Sham level in the ground state, and its final-state part is the rest, which comes from how the hole is screened. Each binding energy is calculated as a difference from the same line in a gas, and put on an absolute scale by the measured O 1s at 539.9 eV in H₂O (as given in Huang, J. Chem. Theory Comput., 20, 7990, 2024) and Si 2p at 107.3 eV in SiH₄ (as given in Ozaki, arXiv:1607.05544, 2016). A shift uses no measured value. The valence edge of monoclinic HfO₂ is its bulk's, at the layer's middle in the clean stack, in each functional's own bands, and a crystal's includes spin–orbit coupling. Its distance from this cell's last filled level is our DFT code's, with r²SCAN's for PBEsol. A measurement from the Fermi level is higher by that level's height over the edge. An IAO charge is an atom's charge in our DFT code's intrinsic atomic orbitals, in HSE06, without the hole. Atoms keep their numbers in the clean stack. A depth counts from the plane that divides two layers, which an interface's own atoms can lie on either side of. Interface 1 is monoclinic HfO₂(001) under amorphous SiO₂. Interface 2 is monoclinic HfO₂(001) over amorphous SiO₂. Added atoms follow the last. A change is an atom's binding energy with the defect, less its own in the clean stack. Places in Å count from the defect's centre, with z across the layers. A size check is what a cell of twice the area, relaxed again, would add to a line's initial-state part, going by the potential at that atom in our DFT code's HSE06. The values don't include it.", "mean_lines_of_the_clean_stack": [{"line": "O 1s", "layer": "monoclinic HfO₂", "inner_atoms": 50, "of_which_a_hole_counts_in_the_mean": 3, "shift_eV": "the zero", "O 1s binding energy from the valence edge of monoclinic HfO₂, eV": {"HSE06": 527.41, "r²SCAN": 528.12, "PBEsol": 528.53}, "standard_deviation_of_their_initial_state_shifts_in_PBEsol_eV": 0.21, "slope_of_the_layer's_initial_state_shifts_along_z_in_PBEsol_eV_per_nm": 0.04, "part of the line that is screening by the other layers, in the continuum model, eV": 0.05}, {"line": "Si 2p", "layer": "amorphous SiO₂", "inner_atoms": 20, "of_which_a_hole_counts_in_the_mean": 3, "shift_eV": "the zero", "Si 2p binding energy from the valence edge of monoclinic HfO₂, eV": {"HSE06": 100.25, "r²SCAN": 100.96, "PBEsol": 101.05}, "standard_deviation_of_their_initial_state_shifts_in_PBEsol_eV": 0.18, "slope_of_the_layer's_initial_state_shifts_along_z_in_PBEsol_eV_per_nm": 0.07, "part of the line that is screening by the other layers, in the continuum model, eV": -0.1}, {"line": "O 1s", "layer": "amorphous SiO₂", "inner_atoms": 38, "of_which_a_hole_counts_in_the_mean": 3, "shift_eV": {"HSE06": 1.82, "r²SCAN": 1.88, "PBEsol": 1.8}, "O 1s binding energy from the valence edge of monoclinic HfO₂, eV": {"HSE06": 529.23, "r²SCAN": 530.0, "PBEsol": 530.33}, "standard_deviation_of_their_initial_state_shifts_in_PBEsol_eV": 0.17, "slope_of_the_layer's_initial_state_shifts_along_z_in_PBEsol_eV_per_nm": 0.07, "part of the line that is screening by the other layers, in the continuum model, eV": -0.1}], "the_same_atoms_in_the_clean_stack": [{"atom": "O257", "place": "6.2 Å into the amorphous SiO₂ from interface 1", "bonds_angstrom": {"Si176": 1.609, "Si165": 1.613}, "bond_angles_degrees": [128], "iao_charge": -0.93, "O 1s shift, eV": {"HSE06": 1.62, "r²SCAN": 1.67, "PBEsol": 1.59}, "parts_of_PBEsol's_shift_eV": {"initial_state": -0.13, "final_state": 1.72}}, {"atom": "Si168", "place": "4.2 Å into the amorphous SiO₂ from interface 2", "bonds_angstrom": {"O224": 1.6, "O198": 1.619, "O226": 1.628, "O236": 1.629}, "iao_charge": 1.85, "Si 2p shift, eV": {"HSE06": -0.02, "r²SCAN": -0.02, "PBEsol": -0.02}, "parts_of_PBEsol's_shift_eV": {"initial_state": 0.08, "final_state": -0.1}}, {"atom": "O236", "place": "4.5 Å into the amorphous SiO₂ from interface 2", "bonds_angstrom": {"Si168": 1.629, "Si154": 1.643}, "bond_angles_degrees": [133], "iao_charge": -0.92, "O 1s shift, eV": {"HSE06": 1.95, "r²SCAN": 2.0, "PBEsol": 1.91}, "parts_of_PBEsol's_shift_eV": {"initial_state": 0.3, "final_state": 1.61}}], "with_the_defect": [{"charge": "+1", "net_spin_moment_mu_B": 0, "Fermi levels at which our DFT code's HSE06 has it lowest of the charges that stayed at the defect, in eV over the valence edge of monoclinic HfO₂ where that layer comes nearest, in a gap of 5.68 eV": [0.0, 3.93], "place": "6.7 Å into the amorphous SiO₂ from interface 1", "new_bonds_angstrom": {"O257–H268": 0.97}, "atoms_with_a_hole": [{"atom": "O257", "which": "bonded to the added H", "place": "6.3 Å into the amorphous SiO₂ from interface 1", "bonds_angstrom": {"H268": 0.973, "Si176": 1.735, "Si165": 1.75}, "bond_angles_degrees": [113, 120, 127], "iao_charge": -0.76, "O 1s shift, eV": {"HSE06": 5.89, "r²SCAN": 5.91, "PBEsol": 5.63}, "parts_of_PBEsol's_shift_eV": {"initial_state": 3.65, "final_state": 1.98}, "change_eV": {"HSE06": 4.27, "r²SCAN": 4.23, "PBEsol": 4.04}, "parts_of_PBEsol's_change_eV": {"initial_state": 3.78, "final_state": 0.26}, "size_check_eV": 0.04}, {"atom": "Si168", "which": "3.5 Å from the defect's centre", "place": "4.3 Å into the amorphous SiO₂ from interface 2", "bonds_angstrom": {"O224": 1.596, "O226": 1.612, "O236": 1.628, "O198": 1.649}, "iao_charge": 1.85, "Si 2p shift, eV": {"HSE06": 0.8, "r²SCAN": 0.78, "PBEsol": 0.76}, "parts_of_PBEsol's_shift_eV": {"initial_state": 0.87, "final_state": -0.11}, "change_eV": {"HSE06": 0.82, "r²SCAN": 0.81, "PBEsol": 0.78}, "parts_of_PBEsol's_change_eV": {"initial_state": 0.79, "final_state": -0.01}, "size_check_eV": 0.04}, {"atom": "O236", "which": "4.0 Å from the defect's centre", "place": "4.5 Å into the amorphous SiO₂ from interface 2", "bonds_angstrom": {"Si168": 1.628, "Si154": 1.633}, "bond_angles_degrees": [135], "iao_charge": -0.91, "O 1s shift, eV": {"HSE06": 2.73, "r²SCAN": 2.77, "PBEsol": 2.65}, "parts_of_PBEsol's_shift_eV": {"initial_state": 1.03, "final_state": 1.62}, "change_eV": {"HSE06": 0.78, "r²SCAN": 0.77, "PBEsol": 0.75}, "parts_of_PBEsol's_change_eV": {"initial_state": 0.73, "final_state": 0.02}, "size_check_eV": 0.04}], "near_atoms_angstrom": {"H268": [0.0, 0.0, 0.0], "O257": [0.27, 0.82, -0.45], "O198": [0.51, -0.57, 2.13], "Si176": [1.51, 1.7, 0.39], "Si165": [-0.57, 1.33, -1.9], "O222": [0.71, 2.04, 1.74], "O210": [2.67, 0.65, 0.59], "O246": [-2.09, 1.12, -1.56], "O231": [0.09, 0.29, -2.92], "Si156": [0.3, 0.89, 2.84], "O192": [-1.2, -1.86, -2.25], "O225": [-0.75, -3.07, -0.09], "Si168": [1.5, -1.8, 2.59], "O201": [1.92, 2.87, -0.58], "O221": [-0.13, 2.85, -2.05], "Si186": [-0.11, -1.29, -3.29], "O224": [1.1, -3.06, 1.7], "O236": [3.01, -1.22, 2.39]}, "PBEsol's initial-state changes of the near atoms' lines, with no hole, eV": {"O257 1s": 3.78, "O198 1s": 1.15, "Si176 2p": 1.74, "Si165 2p": 1.77, "O222 1s": 1.3, "O210 1s": 1.2, "O246 1s": 1.24, "O231 1s": 1.23, "Si156 2p": 0.96, "O192 1s": 0.72, "O225 1s": 0.64, "Si168 2p": 0.79, "O201 1s": 1.32, "O221 1s": 1.36, "Si186 2p": 0.74, "O224 1s": 0.65}}, {"charge": "−1", "net_spin_moment_mu_B": 0, "Fermi levels at which our DFT code's HSE06 has it lowest of the charges that stayed at the defect, in eV over the valence edge of monoclinic HfO₂ where that layer comes nearest, in a gap of 5.68 eV": [3.94, 5.68], "place": "5.2 Å into the amorphous SiO₂ from interface 2", "new_bonds_angstrom": {"Si168–H268": 1.48}, "atoms_with_a_hole": [{"atom": "O257", "which": "4.8 Å from the defect's centre", "place": "6.1 Å into the amorphous SiO₂ from interface 1", "bonds_angstrom": {"Si165": 1.608, "Si176": 1.617}, "bond_angles_degrees": [129], "iao_charge": -0.93, "O 1s shift, eV": {"HSE06": 1.08, "r²SCAN": 1.14, "PBEsol": 1.08}, "parts_of_PBEsol's_shift_eV": {"initial_state": -0.63, "final_state": 1.71}, "change_eV": {"HSE06": -0.54, "r²SCAN": -0.53, "PBEsol": -0.51}, "parts_of_PBEsol's_change_eV": {"initial_state": -0.5, "final_state": -0.01}, "size_check_eV": -0.07}, {"atom": "Si168", "which": "bonded to the added H", "place": "4.3 Å into the amorphous SiO₂ from interface 2", "bonds_angstrom": {"H268": 1.484, "O198": 1.689, "O226": 1.702, "O224": 1.764, "O236": 1.789}, "iao_charge": 1.52, "Si 2p shift, eV": {"HSE06": -2.03, "r²SCAN": -2.01, "PBEsol": -1.93}, "parts_of_PBEsol's_shift_eV": {"initial_state": -1.61, "final_state": -0.32}, "change_eV": {"HSE06": -2.02, "r²SCAN": -1.98, "PBEsol": -1.91}, "parts_of_PBEsol's_change_eV": {"initial_state": -1.69, "final_state": -0.22}, "size_check_eV": -0.04}, {"atom": "O236", "which": "2.3 Å from the defect's centre", "place": "4.1 Å into the amorphous SiO₂ from interface 2", "bonds_angstrom": {"Si154": 1.589, "Si168": 1.789}, "bond_angles_degrees": [134], "iao_charge": -0.94, "O 1s shift, eV": {"HSE06": -0.71, "r²SCAN": -0.62, "PBEsol": -0.61}, "parts_of_PBEsol's_shift_eV": {"initial_state": -1.92, "final_state": 1.31}, "change_eV": {"HSE06": -2.66, "r²SCAN": -2.62, "PBEsol": -2.52}, "parts_of_PBEsol's_change_eV": {"initial_state": -2.22, "final_state": -0.3}, "size_check_eV": -0.05}], "near_atoms_angstrom": {"H268": [0.0, 0.0, 0.0], "Si168": [-0.85, 0.84, 0.88], "O236": [0.57, 1.92, 1.05], "O224": [-2.19, -0.26, 0.58], "O226": [-1.03, 0.49, 2.54], "O264": [-1.55, -1.85, -1.45], "O198": [-1.82, 2.15, 0.45], "Si183": [-2.74, -1.12, -0.6], "Si154": [1.1, 3.17, 0.22], "O219": [0.88, -2.77, -2.02], "Si153": [-0.56, -2.32, -2.62], "O210": [0.2, 3.53, -1.1], "O261": [-0.22, -1.15, -3.73], "O206": [3.54, 0.83, -1.48], "O225": [-3.55, -0.2, -1.67], "O147": [2.57, 3.0, -0.46], "Si164": [-2.37, 0.4, 3.39], "O257": [-2.17, 3.63, -2.3]}, "PBEsol's initial-state changes of the near atoms' lines, with no hole, eV": {"Si168 2p": -1.69, "O236 1s": -2.22, "O224 1s": -2.13, "O226 1s": -1.34, "O264 1s": -0.65, "O198 1s": -1.49, "Si183 2p": -1.29, "Si154 2p": -1.27, "O219 1s": -0.51, "Si153 2p": -0.5, "O210 1s": -0.85, "O261 1s": -0.47, "O206 1s": -0.43, "O225 1s": -0.77, "O147 1s": -0.73, "Si164 2p": -0.58}}], "agreement_of_the_functionals_on_the_changes": {"margin": 0.1, "all methods": {"on_each_atom's_sign": {"agree": 6, "disagree": 0}, "on_each_pair's_order": {"agree": 14, "disagree": 0, "too_close_to_tell": 1}}, "r²SCAN against HSE06": {"on_each_atom's_sign": {"agree": 6, "disagree": 0}, "on_each_pair's_order": {"agree": 14, "disagree": 0, "too_close_to_tell": 1}, "mean_difference": 0.005, "mean_absolute_difference_as_percent_of_the_mean_size": 1.4, "mean_absolute_difference_in_changes_between_atoms_as_percent_of_their_mean_size": 1.3}, "PBEsol against HSE06": {"on_each_atom's_sign": {"agree": 6, "disagree": 0}, "on_each_pair's_order": {"agree": 14, "disagree": 0, "too_close_to_tell": 1}, "mean_difference": -0.00333, "mean_absolute_difference_as_percent_of_the_mean_size": 5.2, "mean_absolute_difference_in_changes_between_atoms_as_percent_of_their_mean_size": 5.3}}, "median minutes for one hole on 32 CPUs, with each functional starting from the last one's orbitals": {"PBEsol": 7.3, "r²SCAN": 8.1, "HSE06": 41.1}, "run_times": ["single points of the ground state in VASP, in PBEsol, then r²SCAN, then HSE06, 3 runs (267 to 268 atoms): 4,201 to 6,723 s each on 32 vCPUs (AMD EPYC).", "single points with a core hole in VASP, in PBEsol, then r²SCAN, then HSE06, 18 runs (267 to 268 atoms): 2,412 to 4,860 s each on 32 vCPUs (AMD EPYC, Intel Xeon)."]}